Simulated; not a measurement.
{"formula": "Y2ScCu", "space_group": "Pnma", "property": "plasma frequency and Fermi velocity", "method": {"name": "r²SCAN", "program": "The DFT code and BoltzTraP2 26.3.1", "known_error": "In our tests on 28 metals, its plasma frequencies missed the measured ones by 13% in the median and were mostly too high, most of all in the magnets Fe and FeSn, at 1.7 and 2.6 times the measured."}, "notes": ["BoltzTraP2 interpolated the bands from 629 irreducible k-points. The sums over the Fermi surface are at 300 K, without spin–orbit coupling. The plasma frequency is Drude's, unscreened. All electrons are taken to have one mean free path λ, which isn't calculated. Correlations that make electrons heavier are left out."], "structure": {"cell": {"a": 6.697, "b": 9.355, "c": 6.423}, "sites": [["Y", "8d", 0.2021, 0.0607, 0.1968], ["Sc", "4c", 0.0285, 0.25, 0.6282], ["Cu", "4c", 0.4194, 0.25, 0.4831]], "relaxed_in": "r²SCAN", "starting_structure": "a calculated one from the Alexandria database"}, "values": {"plasma_frequency_eV": 1.12, "rms_fermi_velocity_1e5_m_per_s": 1.71, "resistivity_times_mean_free_path_1e-16_ohm_m2": 72.7, "lowest_plasma_frequency_eV": 0.98, "highest_plasma_frequency_eV": 1.29, "resistivity_times_mean_free_path_along_best_axis_1e-16_ohm_m2": 54.1, "resistivity_times_mean_free_path_along_worst_axis_1e-16_ohm_m2": 91.2}, "ground_state": {"method": "r²SCAN", "program": "dft", "energy_above_hull_meV_per_atom": 45, "magnetic_order": "none"}, "notes_on_the_results": {"notes": ["The plasma frequency is 1.29 eV along a, 1.05 along b and 0.98 along c, with a root mean square of 1.12. On their own k-mesh, these sums have 0.41 states per eV and atom at the Fermi level.", "The resistivity times λ is 54.1 × 10⁻¹⁶ Ω m² along a, 84.8 along b and 91.2 along c, with a harmonic mean of 72.7."]}, "run_times": {"this_property": ["r²SCAN single point with band energies, 7 runs (16 atoms, 120 k-points): from 15 s (bands at 45 k-points) to 69 s (bands at 629 k-points) on 16 vCPUs, summing to 4.0 min.", "BoltzTraP2, band interpolation and Boltzmann transport, 4 runs (16 atoms, 12 bands): from 2 s (45 irreducible k-points) to 4 s (629 irreducible k-points) on 4 vCPUs (Intel Xeon), summing to 11 s.", "Together these used 65 vCPU-minutes."]}}